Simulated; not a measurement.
{"series": "Core levels after adsorption of TiF4 on bare silicides and aluminides", "what_changes": "the compound", "about": "These values are gathered from the members' own records, and the series may have further members that aren't given here. A pair of members is compared in the methods that have both. The methods disagree on it if two put it in opposite orders, each by more than any stated margin, and it's otherwise too close to tell if one is within that margin. Signs are counted likewise. A percentage is null where the mean size is within the margin. Agreement between methods doesn't show that they're right.", "quantities": [{"quantity": "Ti 2p3/2 binding energy from the Fermi level, in eV", "methods_and_checks": ["Plane-wave PAW DFT in VASP 6.6.1, as the difference of total energies with and without a core hole, corrected on a surface for the hole's periodic images. Each functional takes the same structure, which r²SCAN+rVV10 in our DFT code relaxed, mostly from a learned potential's proposal. Each element's binding energies are tied to one measured line, so the functionals' agreement on their size shows little, and it's their changes between members that test them. The runs have a frozen core, and on our test molecules r²SCAN's 2p shifts of Al, Si, P and S were on average 6 to 7% larger than all-electron PySCF's, by up to 0.6 eV, and some metals' were off by as large a share or more. A small shift whose initial- and final-state parts nearly cancel can be off by a larger one. A member with unlike atoms of an element gives the sort that its note names. Unless the quantity names an element, that atom can be of another element from one member to the next, as the one that binds comes first. Outside metals each face has its own zero, its vacuum level, so a change of binding energy between faces includes that of their potentials, and spectra wouldn't show it as it stands. Members can differ in their site and coverage, and their own records have the known errors."], "members": [{"member": "bare C54-TiSi₂(001)", "note": "2p3/2 of Ti in TiF4, bonded to 4 F, and to 2 Si of the surface; its own record has a doubt; its sort is unchecked against measurements. The runs have no spin, and for such a Ti cases with and without spin compare poorly.", "RPBE": 455.57, "PBEsol": 455.56}, {"member": "bare CoSi₂(111), ending in a Si–Co–Si trilayer", "note": "2p3/2 of Ti in TiF4, bonded to 4 F, and to Co of the surface; its own record has a doubt; its sort is unchecked against measurements. The runs have no spin, and for such a Ti cases with and without spin compare poorly.", "RPBE": 455.86, "PBEsol": 455.83}, {"member": "bare NiAl(110)", "note": "2p3/2 of Ti in TiF4, bonded to 4 F, and to Ni of the surface; its own record has a doubt; its sort is unchecked against measurements. The runs have no spin, and for such a Ti cases with and without spin compare poorly.", "RPBE": 455.67, "PBEsol": 455.66}, {"member": "bare RuAl(110)", "note": "2p3/2 of Ti in TiF4, bonded to 4 F, and to Ru of the surface; its own record has a doubt; its sort is unchecked against measurements. The runs have no spin, and for such a Ti cases with and without spin compare poorly.", "RPBE": 455.53, "PBEsol": 455.5}]}, {"quantity": "shift from free TiF4's Ti bonded to 4 F, in eV", "methods_and_checks": ["Plane-wave PAW DFT in VASP 6.6.1, as the difference of total energies with and without a core hole, corrected on a surface for the hole's periodic images. Each functional takes the same structure, which r²SCAN+rVV10 in our DFT code relaxed, mostly from a learned potential's proposal. Each element's binding energies are tied to one measured line, so the functionals' agreement on their size shows little, and it's their changes between members that test them. The runs have a frozen core, and on our test molecules r²SCAN's 2p shifts of Al, Si, P and S were on average 6 to 7% larger than all-electron PySCF's, by up to 0.6 eV, and some metals' were off by as large a share or more. A small shift whose initial- and final-state parts nearly cancel can be off by a larger one. A member with unlike atoms of an element gives the sort that its note names. Unless the quantity names an element, that atom can be of another element from one member to the next, as the one that binds comes first. Outside metals each face has its own zero, its vacuum level, so a change of binding energy between faces includes that of their potentials, and spectra wouldn't show it as it stands. Members can differ in their site and coverage, and their own records have the known errors."], "members": [{"member": "bare C54-TiSi₂(001)", "note": "2p3/2 of Ti in TiF4, bonded to 4 F, and to 2 Si of the surface; counted from free TiF4's Ti bonded to 4 F; its own record has a doubt; its sort is unchecked against measurements. The runs have no spin, and for such a Ti cases with and without spin compare poorly.", "RPBE": -7.68, "PBEsol": -7.54}, {"member": "bare CoSi₂(111), ending in a Si–Co–Si trilayer", "note": "2p3/2 of Ti in TiF4, bonded to 4 F, and to Co of the surface; counted from free TiF4's Ti bonded to 4 F; its own record has a doubt; its sort is unchecked against measurements. The runs have no spin, and for such a Ti cases with and without spin compare poorly.", "RPBE": -6.0, "PBEsol": -5.91}, {"member": "bare NiAl(110)", "note": "2p3/2 of Ti in TiF4, bonded to 4 F, and to Ni of the surface; counted from free TiF4's Ti bonded to 4 F; its own record has a doubt; its sort is unchecked against measurements. The runs have no spin, and for such a Ti cases with and without spin compare poorly.", "RPBE": -6.63, "PBEsol": -6.47}, {"member": "bare RuAl(110)", "note": "2p3/2 of Ti in TiF4, bonded to 4 F, and to Ru of the surface; counted from free TiF4's Ti bonded to 4 F; its own record has a doubt; its sort is unchecked against measurements. The runs have no spin, and for such a Ti cases with and without spin compare poorly.", "RPBE": -6.8, "PBEsol": -6.64}]}, {"quantity": "F 1s binding energy from the Fermi level, in eV", "methods_and_checks": ["Plane-wave PAW DFT in VASP 6.6.1, as the difference of total energies with and without a core hole, corrected on a surface for the hole's periodic images. Each functional takes the same structure, which r²SCAN+rVV10 in our DFT code relaxed, mostly from a learned potential's proposal. Each element's binding energies are tied to one measured line, so the functionals' agreement on their size shows little, and it's their changes between members that test them. The runs have a frozen core, and on our test molecules r²SCAN's 2p shifts of Al, Si, P and S were on average 6 to 7% larger than all-electron PySCF's, by up to 0.6 eV, and some metals' were off by as large a share or more. A small shift whose initial- and final-state parts nearly cancel can be off by a larger one. A member with unlike atoms of an element gives the sort that its note names. Unless the quantity names an element, that atom can be of another element from one member to the next, as the one that binds comes first. Outside metals each face has its own zero, its vacuum level, so a change of binding energy between faces includes that of their potentials, and spectra wouldn't show it as it stands. Members can differ in their site and coverage, and their own records have the known errors."], "members": [{"member": "bare C54-TiSi₂(001)", "note": "1s of F in TiF4, bonded to Ti, and to Ti of the surface; its sort is unchecked against measurements", "r²SCAN": 684.8, "RPBE": 684.69, "PBEsol": 684.81}, {"member": "bare CoSi₂(111), ending in a Si–Co–Si trilayer", "note": "1s of F in TiF4, bonded to Ti, and to Si of the surface; its sort is unchecked against measurements", "r²SCAN": 685.61, "RPBE": 685.5, "PBEsol": 685.61}, {"member": "bare NiAl(110)", "note": "1s of F in TiF4, bonded to Ti, and to Al of the surface; its sort is unchecked against measurements", "r²SCAN": 685.18, "RPBE": 685.06, "PBEsol": 685.17}, {"member": "bare RuAl(110)", "note": "1s of F in TiF4, bonded to Ti, and to Al of the surface; its sort is unchecked against measurements", "r²SCAN": 684.62, "RPBE": 684.53, "PBEsol": 684.63}], "agreement": {"margin": 0.1, "all methods": {"on_each_member's_sign": {"agree": 4, "disagree": 0}, "on_each_pair's_order": {"agree": 6, "disagree": 0}}, "RPBE against r²SCAN": {"on_each_member's_sign": {"agree": 4, "disagree": 0}, "on_each_pair's_order": {"agree": 6, "disagree": 0}, "mean_difference": -0.107, "mean_absolute_difference_as_percent_of_the_mean_size": 0.0, "mean_absolute_difference_in_changes_between_members_as_percent_of_their_mean_size": 2.7}, "PBEsol against r²SCAN": {"on_each_member's_sign": {"agree": 4, "disagree": 0}, "on_each_pair's_order": {"agree": 6, "disagree": 0}, "mean_difference": 0.0025, "mean_absolute_difference_as_percent_of_the_mean_size": 0.0, "mean_absolute_difference_in_changes_between_members_as_percent_of_their_mean_size": 2.1}}}, {"quantity": "shift from free TiF4's F bonded to Ti, in eV", "methods_and_checks": ["Plane-wave PAW DFT in VASP 6.6.1, as the difference of total energies with and without a core hole, corrected on a surface for the hole's periodic images. Each functional takes the same structure, which r²SCAN+rVV10 in our DFT code relaxed, mostly from a learned potential's proposal. Each element's binding energies are tied to one measured line, so the functionals' agreement on their size shows little, and it's their changes between members that test them. The runs have a frozen core, and on our test molecules r²SCAN's 2p shifts of Al, Si, P and S were on average 6 to 7% larger than all-electron PySCF's, by up to 0.6 eV, and some metals' were off by as large a share or more. A small shift whose initial- and final-state parts nearly cancel can be off by a larger one. A member with unlike atoms of an element gives the sort that its note names. Unless the quantity names an element, that atom can be of another element from one member to the next, as the one that binds comes first. Outside metals each face has its own zero, its vacuum level, so a change of binding energy between faces includes that of their potentials, and spectra wouldn't show it as it stands. Members can differ in their site and coverage, and their own records have the known errors."], "members": [{"member": "bare C54-TiSi₂(001)", "note": "1s of F in TiF4, bonded to Ti, and to Ti of the surface; counted from free TiF4's F bonded to Ti; its sort is unchecked against measurements", "r²SCAN": -4.26, "RPBE": -4.27, "PBEsol": -4.15}, {"member": "bare CoSi₂(111), ending in a Si–Co–Si trilayer", "note": "1s of F in TiF4, bonded to Ti, and to Si of the surface; counted from free TiF4's F bonded to Ti; its sort is unchecked against measurements", "r²SCAN": -1.92, "RPBE": -2.06, "PBEsol": -2.01}, {"member": "bare NiAl(110)", "note": "1s of F in TiF4, bonded to Ti, and to Al of the surface; counted from free TiF4's F bonded to Ti; its sort is unchecked against measurements", "r²SCAN": -2.82, "RPBE": -2.95, "PBEsol": -2.83}, {"member": "bare RuAl(110)", "note": "1s of F in TiF4, bonded to Ti, and to Al of the surface; counted from free TiF4's F bonded to Ti; its sort is unchecked against measurements", "r²SCAN": -3.46, "RPBE": -3.51, "PBEsol": -3.39}], "agreement": {"margin": 0.1, "all methods": {"on_each_member's_sign": {"agree": 4, "disagree": 0}, "on_each_pair's_order": {"agree": 6, "disagree": 0}}, "RPBE against r²SCAN": {"on_each_member's_sign": {"agree": 4, "disagree": 0}, "on_each_pair's_order": {"agree": 6, "disagree": 0}, "mean_difference": -0.0825, "mean_absolute_difference_as_percent_of_the_mean_size": 2.6}, "PBEsol against r²SCAN": {"on_each_member's_sign": {"agree": 4, "disagree": 0}, "on_each_pair's_order": {"agree": 6, "disagree": 0}, "mean_difference": 0.02, "mean_absolute_difference_as_percent_of_the_mean_size": 2.2, "mean_absolute_difference_in_changes_between_members_as_percent_of_their_mean_size": 8.9}}}, {"quantity": "shift from the substrate's own line, of a surface atom that the species has changed, in eV", "methods_and_checks": ["Plane-wave PAW DFT in VASP 6.6.1, as the difference of total energies with and without a core hole, corrected on a surface for the hole's periodic images. Each functional takes the same structure, which r²SCAN+rVV10 in our DFT code relaxed, mostly from a learned potential's proposal. Each element's binding energies are tied to one measured line, so the functionals' agreement on their size shows little, and it's their changes between members that test them. The runs have a frozen core, and on our test molecules r²SCAN's 2p shifts of Al, Si, P and S were on average 6 to 7% larger than all-electron PySCF's, by up to 0.6 eV, and some metals' were off by as large a share or more. A small shift whose initial- and final-state parts nearly cancel can be off by a larger one. A member with unlike atoms of an element gives the sort that its note names. Unless the quantity names an element, that atom can be of another element from one member to the next, as the one that binds comes first. Outside metals each face has its own zero, its vacuum level, so a change of binding energy between faces includes that of their potentials, and spectra wouldn't show it as it stands. Members can differ in their site and coverage, and their own records have the known errors."], "members": [{"member": "bare C54-TiSi₂(001)", "note": "2p3/2 of surface Ti bonded to 8 Si, and to F of the species; its sort is unchecked against measurements", "r²SCAN": 0.93, "RPBE": 0.86, "PBEsol": 0.86}, {"member": "bare CoSi₂(111), ending in a Si–Co–Si trilayer", "note": "2p3/2 of surface Co bonded to 7 Si, and to Ti of the species; its sort is unchecked against measurements", "r²SCAN": 0.23, "RPBE": 0.19, "PBEsol": 0.19}, {"member": "bare NiAl(110)", "note": "2p3/2 of surface Ni bonded to 6 Al and 3 Ni, and to Ti of the species; its sort is unchecked against measurements", "r²SCAN": 0.63, "RPBE": 0.56, "PBEsol": 0.54}, {"member": "bare RuAl(110)", "note": "3d5/2 of surface Ru bonded to 6 Al and 4 Ru, and to F of the species; its sort is unchecked against measurements", "r²SCAN": 0.03, "RPBE": 0.02, "PBEsol": 0.04}], "agreement": {"margin": 0.1, "all methods": {"on_each_member's_sign": {"agree": 3, "disagree": 0, "too_close_to_tell": 1}, "on_each_pair's_order": {"agree": 6, "disagree": 0}}, "RPBE against r²SCAN": {"on_each_member's_sign": {"agree": 3, "disagree": 0, "too_close_to_tell": 1}, "on_each_pair's_order": {"agree": 6, "disagree": 0}, "mean_difference": -0.0475, "mean_absolute_difference_as_percent_of_the_mean_size": 10.4, "mean_absolute_difference_in_changes_between_members_as_percent_of_their_mean_size": 6.8}, "PBEsol against r²SCAN": {"on_each_member's_sign": {"agree": 3, "disagree": 0, "too_close_to_tell": 1}, "on_each_pair's_order": {"agree": 6, "disagree": 0}, "mean_difference": -0.0475, "mean_absolute_difference_as_percent_of_the_mean_size": 11.5, "mean_absolute_difference_in_changes_between_members_as_percent_of_their_mean_size": 10.6}}}]}